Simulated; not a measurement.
{"formula": "YPt5Sb", "space_group": "P4/mmm", "property": "electric field gradients and quadrupole couplings", "method": {"name": "r²SCAN", "program": "dft", "known_error": "These runs use's own PAW data, which differ from the ground state's."}, "notes": ["The gradients are for atoms at rest. Vzz is the tensor's principal value of largest size. A coupling is the size of eQVzz/h, for the isotope's tabulated quadrupole moment Q (Stone, IAEA, INDC(NDS)-0833, 2021). A site's number counts its element's sites in the structure's order.", "Spin–orbit coupling is left out, which can move the gradients at and beside Pt and Sb. In our tests it moved some heavy elements' by next to nothing, and Bi's in Bi₂Se₃ by over half."], "caution": "Some of these results are doubtful; see the notes after them.", "values": {"sites": {"Y": {"Vzz_1e21_V_per_m2": -0.48, "asymmetry": 0.0}, "Pt1": {"Vzz_1e21_V_per_m2": -10.1, "asymmetry": 0.0, "Vzz_axis": "along c"}, "Pt2": {"Vzz_1e21_V_per_m2": 12.6, "asymmetry": 0.22, "Vzz_axis": "along c"}, "Sb": {"Vzz_1e21_V_per_m2": 1.71, "asymmetry": 0.0, "isotope": "121Sb", "quadrupole_coupling_size_MHz": 22.5, "highest_NQR_line_MHz": 6.74}}}, "structure": {"cell": {"a": 4.105, "c": 7.527}, "sites": [["Y", "1a", 0, 0, 0], ["Pt", "1c", 0.5, 0.5, 0], ["Pt", "4i", 0, 0.5, 0.2722], ["Sb", "1d", 0.5, 0.5, 0.5]], "relaxed_in": "r²SCAN", "starting_structure": "a guess, made by putting other elements into another crystal's structure, and relaxing or resizing it with learned potentials"}, "ground_state": {"method": "r²SCAN", "program": "dft", "energy_above_hull_meV_per_atom": 0, "magnetic_order": "none"}, "notes_on_the_results": {"notes": ["By Löwdin's projections in the DFT code, Pt1's d orbitals hold 9.05 electrons, and dxy + dx²−y² − (dxz + dyz)/2 − dz² is +0.02, with z along the axis of Vzz; Pt2's d orbitals hold 9.07 electrons, and dxy + dx²−y² − (dxz + dyz)/2 − dz² is +0.01, with z along the axis of Vzz. These counts move charge from anions to cations, so they compare only between sites with like neighbours, and to about 0.03 electron. A positive imbalance makes Vzz more positive, but uneven p orbitals, which aren't counted, often outweigh it.", "The gradient at Pt1 and Pt2 is what is left of large parts that cancel.", "At Y and Sb, a coarser mesh of k-points may change the gradient by up to a quarter, or by 0.04 × 10²¹ V/m² where it is small.", "We haven't compared a gradient at Pt1 and Pt2 with measurement, so the known error doesn't cover it."]}, "run_times": {"this_property": ["r²SCAN single point with electric field gradients (7 atoms, 3,150 k-points): 68 s on 4 vCPUs (Intel Xeon).", "r²SCAN single point with electric field gradients on a coarser k-mesh as a check (7 atoms, 1,452 k-points): 67 s on 4 vCPUs (Intel Xeon).", "r²SCAN single point (7 atoms, 720 k-points): 18 s on 4 vCPUs (AMD EPYC).", "Together these used 10 vCPU-minutes."]}}